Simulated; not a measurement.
{"formula": "CrFeNi2", "space_group": "I4/mmm", "property": "magnetic ground state among collinear orders", "method": {"name": "r²SCAN", "program": "dft", "known_error": "On metals of V to Ni other than oxides and halides in our tests, it told rightly whether a magnet has a net moment or is an antiferromagnet in 82 of 96, made strong magnets' net moments 14% too large on average, and gave moments to 13 of 22 that have no magnetic order. Its competing phases and elements may have used any of our builds. Put on one zero, their energies agreed within 0.13 meV per atom in nine of ten, but about one magnetic run in fifty ended in another state."}, "notes": ["The moments are spins alone, and a site's is that within a sphere whose radius is about 0.4 of its atom's shortest bond.", "r²SCAN puts the magnetic metals Cr, Fe and Co too low in energy beside many of their compounds, so one that has been made can seem unstable, most of all where that element is among its competing phases.", "Plain r²SCAN's moments in the antiferromagnetic metals that we tested were about right where the measured ones are large, but 1 to 2 μB too high where those are about 2 μB or less. Plain r²SCAN also gives moments, small or large, to many metals that have no magnetic order."], "caution": "Some of these results are doubtful; see the notes after them.", "values": {"magnetic_order": "antiferromagnetic", "kind_of_order_is_decided_in_this_method": true, "net_moment_μB_per_formula_unit": 0.0, "site_moments_μB": {"Cr": [2.72, -2.72], "Fe": [3.01, -3.01]}, "list_of_orders": [{"order": "the ground state's order (spins opposed in all of the Cr–Fe pairs at 2.53 Å and none at 3.56 Å)", "energy_meV_per_magnetic_atom": -319}, {"order": "Cr opposed to Fe (spins opposed in all of the Cr–Fe pairs at 2.53 Å and all at 3.56 Å)", "energy_meV_per_magnetic_atom": -253}, {"order": "spins opposed in half of the Cr–Fe pairs at 2.53 Å and none at 3.56 Å", "energy_meV_per_magnetic_atom": -99}, {"order": "spins opposed in half of the Cr–Fe pairs at 2.53 Å and all at 3.56 Å", "energy_meV_per_magnetic_atom": -5.9}, {"order": "parallel spins (1.5 μB on Cr)", "energy_meV_per_magnetic_atom": 0}]}, "structure": {"cell": {"a": 3.582, "c": 7.118}, "sites": [["Cr", "2a", 0, 0, 0], ["Fe", "2b", 0, 0, 0.5], ["Ni", "4d", 0, 0.5, 0.25]], "relaxed_in": "r²SCAN", "starting_structure": "a calculated one from the Alexandria database"}, "ground_state": {"method": "r²SCAN", "program": "dft", "energy_above_hull_meV_per_atom": 90}, "notes_on_the_results": {"notes": ["By their coarse meshes of k-points, the list's energies can be several meV off.", "Spins are opposed in all of the Cr–Fe pairs at 2.53 Å and in none at 3.56 Å. The spins form alternating (100) layers, 1.8 Å apart.", "This is the lowest state found from 23 collinear starts. The list's distances and energies, per Cr or Fe atom, are from rougher runs with fewer k-points, on one structure close to the final one. With the two compared states relaxed and with the full k-points, this state lies 226 meV per Cr or Fe atom below parallel spins. The list leaves out further states, from +105 up."]}}